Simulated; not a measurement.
{"formula": "Fe7Pt6", "space_group": "R-3m", "property": "magnetic moments under pressure", "method": {"name": "r²SCAN, from cells of slightly less and more volume with the shape and atoms relaxed, at 0 K", "program": "dft", "known_error": "In our tests of r²SCAN on three strongly magnetic metals, the net moment's fall with pressure was within 12% of the measured one in two of them, but three times too small in YFe₂, and in 29 crystals whose d ln m/d ln V was 1 or more, another meta-GGA found no magnetic order in half, and typically differed by a factor of two in the rest."}, "notes": ["The values leave out spin–orbit coupling.", "The remaining notes are on the crystal's structure and ground state.", "r²SCAN puts the magnetic metals Cr, Fe and Co too low in energy beside many of their compounds, so one that has been made can seem unstable, most of all where that element is among its competing phases.", "r²SCAN can give a metal moments that are too large, or that the real one lacks, and can choose the wrong order."], "values": {"log_moment_slope_with_log_volume": 0.43, "hydrostatic_bulk_modulus_GPa": 210}, "structure": {"cell": {"a": 4.832, "c": 26.088}, "sites": [["Fe", "3a", 0, 0, 0], ["Fe", "18h", 0.1659, 0.8341, 0.7439], ["Pt", "6c", 0, 0, 0.1673], ["Pt", "6c", 0, 0, 0.3458], ["Pt", "6c", 0, 0, 0.4513]], "relaxed_in": "r²SCAN", "starting_structure": "a calculated one from the Open Quantum Materials Database"}, "ground_state": {"method": "r²SCAN", "program": "dft", "energy_above_hull_meV_per_atom": 129, "magnetic_order": "ferromagnetic"}, "notes_on_the_results": {"notes": ["With 2% less and more volume (steps of 0.02 in ln V), and the shape and atoms relaxed, in the same magnetic order, the pressure changes by +4.42 and −3.97 GPa, which is a bulk modulus of 210 GPa. Each 1% of volume changes a by 0.38% and c by 0.24%.", "The integral of the spin density's size, which is 1.88 μB per atom, changes by −0.85% when squeezed and by +0.86% when stretched, so d ln m/d ln V is 0.43. The net moment changes by −0.129 and +0.137 μB per formula unit."]}, "run_times": {"this_property": ["r²SCAN relaxation in a fixed cell, 5 runs (13 atoms, 500 k-points, spin-polarised): from 25 s (1 step) to 70 s (3 steps) on 16 vCPUs, summing to 3.4 min."]}}